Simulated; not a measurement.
{"series": "Responses to fields and strains: AlN with 4 X on cation sites and 4 O on anion sites, in a cell of 48 formula units, stress-free", "what_changes": "the element X", "about": "These values are gathered from the members' own records, and the series may have further members that aren't given here. A pair of members is compared in the methods that have both. The methods disagree on it if two put it in opposite orders, each by more than any stated margin, and it's otherwise too close to tell if one is within that margin. Signs are counted likewise. A percentage is null where the mean size is within the margin. Agreement between methods doesn't show that they're right.", "quantities": [{"quantity": "the wurtzite phase's static permittivity along c", "methods_and_checks": ["DFT, for one domain at 0 K, from structures that the learned potential PET-MAD proposed. Each functional has its own relaxations. Against measurements, the static permittivity of stress-free cells in r²SCAN+rVV10 had errors of −35 to +15% (9 values) in AlN and its alloys."], "members": [{"member": "Mg", "r²SCAN+rVV10": 9.24, "r²SCAN": 9.28, "PBEsol": 9.92, "LDA": 9.63, "HSE06": 9.27}, {"member": "Ca", "r²SCAN+rVV10": 9.75, "r²SCAN": 9.79, "PBEsol": 10.46, "LDA": 10.18, "HSE06": 9.75}, {"member": "Zn", "r²SCAN+rVV10": 9.28, "r²SCAN": 9.31, "PBEsol": 9.94, "LDA": 9.65, "HSE06": 9.28}, {"member": "Be", "r²SCAN+rVV10": 9.16, "r²SCAN": 9.13, "PBEsol": 9.9, "LDA": 9.73, "HSE06": 9.09}], "agreement": {"margin": 0.05, "all methods": {"on_each_member's_sign": {"agree": 4, "disagree": 0}, "on_each_pair's_order": {"agree": 3, "disagree": 2, "too_close_to_tell": 1}}, "r²SCAN against r²SCAN+rVV10": {"on_each_member's_sign": {"agree": 4, "disagree": 0}, "on_each_pair's_order": {"agree": 5, "disagree": 0, "too_close_to_tell": 1}, "mean_difference": 0.02, "mean_absolute_difference_as_percent_of_the_mean_size": 0.4, "mean_absolute_difference_in_changes_between_members_as_percent_of_their_mean_size": 12.2}, "PBEsol against r²SCAN+rVV10": {"on_each_member's_sign": {"agree": 4, "disagree": 0}, "on_each_pair's_order": {"agree": 3, "disagree": 0, "too_close_to_tell": 3}, "mean_difference": 0.698, "mean_absolute_difference_as_percent_of_the_mean_size": 7.5, "mean_absolute_difference_in_changes_between_members_as_percent_of_their_mean_size": 14.9}, "LDA against r²SCAN+rVV10": {"on_each_member's_sign": {"agree": 4, "disagree": 0}, "on_each_pair's_order": {"agree": 3, "disagree": 2, "too_close_to_tell": 1}, "mean_difference": 0.44, "mean_absolute_difference_as_percent_of_the_mean_size": 4.7, "mean_absolute_difference_in_changes_between_members_as_percent_of_their_mean_size": 35.4}, "HSE06 against r²SCAN+rVV10": {"on_each_member's_sign": {"agree": 4, "disagree": 0}, "on_each_pair's_order": {"agree": 5, "disagree": 0, "too_close_to_tell": 1}, "mean_difference": -0.01, "mean_absolute_difference_as_percent_of_the_mean_size": 0.3, "mean_absolute_difference_in_changes_between_members_as_percent_of_their_mean_size": 16.6}}}, {"quantity": "the wurtzite phase's e33, in C/m²", "methods_and_checks": ["DFT, for one domain at 0 K, from structures that the learned potential PET-MAD proposed. Each functional has its own relaxations. Against measurements, the constants e of stress-free cells in r²SCAN+rVV10 had errors of −13 to +24% (14 values) in AlN and its alloys."], "members": [{"member": "Mg", "r²SCAN+rVV10": 1.6, "r²SCAN": 1.55, "PBEsol": 1.67, "LDA": 1.74, "HSE06": 1.61}, {"member": "Ca", "r²SCAN+rVV10": 1.66, "r²SCAN": 1.61, "PBEsol": 1.74, "LDA": 1.82, "HSE06": 1.67}, {"member": "Zn", "r²SCAN+rVV10": 1.45, "r²SCAN": 1.4, "PBEsol": 1.52, "LDA": 1.58, "HSE06": 1.47}, {"member": "Be", "r²SCAN+rVV10": 1.6, "r²SCAN": 1.54, "PBEsol": 1.71, "LDA": 1.81, "HSE06": 1.61}], "agreement": {"margin": 0.015, "all methods": {"on_each_member's_sign": {"agree": 4, "disagree": 0}, "on_each_pair's_order": {"agree": 4, "disagree": 0, "too_close_to_tell": 2}}, "r²SCAN against r²SCAN+rVV10": {"on_each_member's_sign": {"agree": 4, "disagree": 0}, "on_each_pair's_order": {"agree": 5, "disagree": 0, "too_close_to_tell": 1}, "mean_difference": -0.0525, "mean_absolute_difference_as_percent_of_the_mean_size": 3.3, "mean_absolute_difference_in_changes_between_members_as_percent_of_their_mean_size": 4.8}, "PBEsol against r²SCAN+rVV10": {"on_each_member's_sign": {"agree": 4, "disagree": 0}, "on_each_pair's_order": {"agree": 5, "disagree": 0, "too_close_to_tell": 1}, "mean_difference": 0.0825, "mean_absolute_difference_as_percent_of_the_mean_size": 5.2, "mean_absolute_difference_in_changes_between_members_as_percent_of_their_mean_size": 20.6}, "LDA against r²SCAN+rVV10": {"on_each_member's_sign": {"agree": 4, "disagree": 0}, "on_each_pair's_order": {"agree": 4, "disagree": 0, "too_close_to_tell": 2}, "mean_difference": 0.16, "mean_absolute_difference_as_percent_of_the_mean_size": 10.1, "mean_absolute_difference_in_changes_between_members_as_percent_of_their_mean_size": 41.3}, "HSE06 against r²SCAN+rVV10": {"on_each_member's_sign": {"agree": 4, "disagree": 0}, "on_each_pair's_order": {"agree": 5, "disagree": 0, "too_close_to_tell": 1}, "mean_difference": 0.0125, "mean_absolute_difference_as_percent_of_the_mean_size": 0.8, "mean_absolute_difference_in_changes_between_members_as_percent_of_their_mean_size": 4.8}}}, {"quantity": "the wurtzite phase's d33 with its plane clamped, in pm/V", "methods_and_checks": ["DFT, for one domain at 0 K, from structures that the learned potential PET-MAD proposed. Each functional has its own relaxations. Against measurements, the constants d of stress-free cells in r²SCAN+rVV10 had errors of −22 to +28% (9 values) in AlN and its alloys."], "members": [{"member": "Mg", "r²SCAN+rVV10": 4.6, "r²SCAN": 4.45, "PBEsol": 5.23, "LDA": 5.19, "HSE06": 4.66}, {"member": "Ca", "r²SCAN+rVV10": 5.2, "r²SCAN": 5.04, "PBEsol": 5.98, "LDA": 5.97, "HSE06": 5.28}, {"member": "Zn", "r²SCAN+rVV10": 3.92, "r²SCAN": 3.8, "PBEsol": 4.43, "LDA": 4.39, "HSE06": 4.01}, {"member": "Be", "r²SCAN+rVV10": 4.28, "r²SCAN": 4.12, "PBEsol": 5.02, "LDA": 5.07, "HSE06": 4.34}], "agreement": {"margin": 0.05, "all methods": {"on_each_member's_sign": {"agree": 4, "disagree": 0}, "on_each_pair's_order": {"agree": 6, "disagree": 0}}, "r²SCAN against r²SCAN+rVV10": {"on_each_member's_sign": {"agree": 4, "disagree": 0}, "on_each_pair's_order": {"agree": 6, "disagree": 0}, "mean_difference": -0.147, "mean_absolute_difference_as_percent_of_the_mean_size": 3.3, "mean_absolute_difference_in_changes_between_members_as_percent_of_their_mean_size": 3.1}, "PBEsol against r²SCAN+rVV10": {"on_each_member's_sign": {"agree": 4, "disagree": 0}, "on_each_pair's_order": {"agree": 6, "disagree": 0}, "mean_difference": 0.665, "mean_absolute_difference_as_percent_of_the_mean_size": 14.8, "mean_absolute_difference_in_changes_between_members_as_percent_of_their_mean_size": 22.1}, "LDA against r²SCAN+rVV10": {"on_each_member's_sign": {"agree": 4, "disagree": 0}, "on_each_pair's_order": {"agree": 6, "disagree": 0}, "mean_difference": 0.655, "mean_absolute_difference_as_percent_of_the_mean_size": 14.6, "mean_absolute_difference_in_changes_between_members_as_percent_of_their_mean_size": 27.4}, "HSE06 against r²SCAN+rVV10": {"on_each_member's_sign": {"agree": 4, "disagree": 0}, "on_each_pair's_order": {"agree": 6, "disagree": 0}, "mean_difference": 0.0725, "mean_absolute_difference_as_percent_of_the_mean_size": 1.6, "mean_absolute_difference_in_changes_between_members_as_percent_of_their_mean_size": 2.6}}}, {"quantity": "the wurtzite phase's thickness coupling kt², in %", "methods_and_checks": ["DFT, for one domain at 0 K, from structures that the learned potential PET-MAD proposed. Each functional has its own relaxations. Against measurements, the coupling of stress-free cells in r²SCAN+rVV10 had errors of −4 to +94% (7 values) in AlN and its alloys."], "members": [{"member": "Mg", "r²SCAN+rVV10": 8.2, "r²SCAN": 7.7, "PBEsol": 9.0, "LDA": 9.6, "HSE06": 8.4}, {"member": "Ca", "r²SCAN+rVV10": 9.1, "r²SCAN": 8.6, "PBEsol": 10.1, "LDA": 10.8, "HSE06": 9.2}, {"member": "Zn", "r²SCAN+rVV10": 6.5, "r²SCAN": 6.1, "PBEsol": 7.1, "LDA": 7.5, "HSE06": 6.7}, {"member": "Be", "r²SCAN+rVV10": 7.8, "r²SCAN": 7.3, "PBEsol": 8.9, "LDA": 9.6, "HSE06": 8.0}], "agreement": {"margin": 0.15, "all methods": {"on_each_member's_sign": {"agree": 4, "disagree": 0}, "on_each_pair's_order": {"agree": 5, "disagree": 0, "too_close_to_tell": 1}}, "r²SCAN against r²SCAN+rVV10": {"on_each_member's_sign": {"agree": 4, "disagree": 0}, "on_each_pair's_order": {"agree": 6, "disagree": 0}, "mean_difference": -0.475, "mean_absolute_difference_as_percent_of_the_mean_size": 6.0, "mean_absolute_difference_in_changes_between_members_as_percent_of_their_mean_size": 3.7}, "PBEsol against r²SCAN+rVV10": {"on_each_member's_sign": {"agree": 4, "disagree": 0}, "on_each_pair's_order": {"agree": 5, "disagree": 0, "too_close_to_tell": 1}, "mean_difference": 0.875, "mean_absolute_difference_as_percent_of_the_mean_size": 11.1, "mean_absolute_difference_in_changes_between_members_as_percent_of_their_mean_size": 20.7}, "LDA against r²SCAN+rVV10": {"on_each_member's_sign": {"agree": 4, "disagree": 0}, "on_each_pair's_order": {"agree": 5, "disagree": 0, "too_close_to_tell": 1}, "mean_difference": 1.48, "mean_absolute_difference_as_percent_of_the_mean_size": 18.7, "mean_absolute_difference_in_changes_between_members_as_percent_of_their_mean_size": 32.9}, "HSE06 against r²SCAN+rVV10": {"on_each_member's_sign": {"agree": 4, "disagree": 0}, "on_each_pair's_order": {"agree": 6, "disagree": 0}, "mean_difference": 0.175, "mean_absolute_difference_as_percent_of_the_mean_size": 2.2, "mean_absolute_difference_in_changes_between_members_as_percent_of_their_mean_size": 3.7}}}, {"quantity": "the wurtzite phase's C33, in GPa", "methods_and_checks": ["DFT, for one domain at 0 K, from structures that the learned potential PET-MAD proposed. Each functional has its own relaxations. Against measurements, the stiffness of stress-free cells in r²SCAN+rVV10 had errors of −16 to +14% (19 values) in AlN and its alloys."], "members": [{"member": "Mg", "r²SCAN+rVV10": 348.0, "r²SCAN": 347.0, "PBEsol": 319.0, "LDA": 334.0, "HSE06": 345.0}, {"member": "Ca", "r²SCAN+rVV10": 319.0, "r²SCAN": 319.0, "PBEsol": 292.0, "LDA": 305.0, "HSE06": 316.0}, {"member": "Zn", "r²SCAN+rVV10": 371.0, "r²SCAN": 370.0, "PBEsol": 343.0, "LDA": 360.0, "HSE06": 366.0}, {"member": "Be", "r²SCAN+rVV10": 373.0, "r²SCAN": 373.0, "PBEsol": 342.0, "LDA": 356.0, "HSE06": 370.0}], "agreement": {"margin": 1.5, "all methods": {"on_each_member's_sign": {"agree": 4, "disagree": 0}, "on_each_pair's_order": {"agree": 5, "disagree": 1}}, "r²SCAN against r²SCAN+rVV10": {"on_each_member's_sign": {"agree": 4, "disagree": 0}, "on_each_pair's_order": {"agree": 6, "disagree": 0}, "mean_difference": -0.5, "mean_absolute_difference_as_percent_of_the_mean_size": 0.1, "mean_absolute_difference_in_changes_between_members_as_percent_of_their_mean_size": 2.2}, "PBEsol against r²SCAN+rVV10": {"on_each_member's_sign": {"agree": 4, "disagree": 0}, "on_each_pair's_order": {"agree": 5, "disagree": 0, "too_close_to_tell": 1}, "mean_difference": -28.8, "mean_absolute_difference_as_percent_of_the_mean_size": 8.2, "mean_absolute_difference_in_changes_between_members_as_percent_of_their_mean_size": 7.0}, "LDA against r²SCAN+rVV10": {"on_each_member's_sign": {"agree": 4, "disagree": 0}, "on_each_pair's_order": {"agree": 5, "disagree": 1}, "mean_difference": -14.0, "mean_absolute_difference_as_percent_of_the_mean_size": 4.0, "mean_absolute_difference_in_changes_between_members_as_percent_of_their_mean_size": 9.7}, "HSE06 against r²SCAN+rVV10": {"on_each_member's_sign": {"agree": 4, "disagree": 0}, "on_each_pair's_order": {"agree": 6, "disagree": 0}, "mean_difference": -3.5, "mean_absolute_difference_as_percent_of_the_mean_size": 1.0, "mean_absolute_difference_in_changes_between_members_as_percent_of_their_mean_size": 3.2}}}]}